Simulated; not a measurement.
{"title": "A matched pair for the selective deposition of HfO₂: HfCp₂Me₂, with SiMe₃(NMe₂) as the inhibitor, on Cu(111) and on SiO₂", "precursor": "HfCp₂Me₂ [bis(cyclopentadienyl)dimethylhafnium]", "inhibitor": "SiMe₃(NMe₂) [(dimethylamino)trimethylsilane]", "co-reactant": "H₂O [water]", "series": ["Selective deposition: each precursor, after SiMe₃(NMe₂) [(dimethylamino)trimethylsilane], on two surfaces. The first is bare Cu(111), and the second is amorphous SiO₂ with 4.1 OH per nm²", "Selective deposition: HfCp₂Me₂ [bis(cyclopentadienyl)dimethylhafnium], after each inhibitor, on two surfaces. The first is bare Cu(111), and the second is amorphous SiO₂ with 4.1 OH per nm²"], "method": "Plane-wave PAW DFT, on periodic slabs. Learned potentials quenched any glass and proposed the poses and paths, and r²SCAN+rVV10 refined the lowest, so it gives the structures, bond lengths and charges. The other functionals' energies are single points on those structures, with hybrids only where the slab has a gap. A lower pose or path may exist, and only a few sorts of first reaction were searched. On a layer those were up to three sorts at what is left of the surface, and one attack on the inhibitor.", "known_errors": "Such calculations failed our test of whether they predict a measured selectivity. A kinetic rule, which we fixed beforehand, turned their energies into a call of growth on one surface, on the other, or with no selectivity. It was right for 22 of 50 published cases (44%), where always saying “no selectivity” is right for 25. Of the 25 selective cases it got 6 and had 3 backwards, and it called 9 of the other 25 selective. Where all the functionals agreed it was right for 19 of 38. On 24 further cases it got 11, as does that same guess. This tests the slabs, the energies and that rule together, and says nothing of any one energy's accuracy. The simpler comparisons of rates that are given here weren't tested themselves, and neither they nor the methods' agreement should be read as a forecast of whether or where a film grows. Each surface is one small, ideal patch, which is taken to stay as it is. A rate is that of the most reactive site that was found, however scarce, so a face with few such sites can seem as reactive as one with many. Steps, grain boundaries, dirt, later reactions, the precursor's decomposition in the gas and the growth of nuclei are left out, so a ratio of first steps' rates isn't a film's selectivity. This method's transition states missed our check against measurements: r²SCAN+rVV10 put 18 of 19, mostly of small molecules on silicon and metals, lower against the gas than experiments do, and was off by 0.38 eV on average (76% of their mean size, or 3.7 decades in a rate at 250 °C), and rev-vdW-DF2 by 0.30 eV (59%). A second check judged r²SCAN+rVV10's mean errors by pass marks that we fixed beforehand. Its measurements are mostly of small molecules, and its desorptions mostly of weakly bound ones, near 200 K. The 55 free-energy barriers to desorption from metals were 22% off, mostly too high, which passes, but is no better than guessing one value for all (rev-vdW-DF2 was 30% off, mostly too low, and misses). Without Au and Ag r²SCAN+rVV10's error is 32%, which would miss. The 31 on bare oxides and graphite were 18% off, which passes (rev-vdW-DF2 was 29% off, and misses). The 20 prefactors of desorption were 1.5 decades off, mostly too high, which only just passes, but is no better than guessing one value for all. The 16 free-energy barriers to a first reaction on metals were 26% off, mostly too low, which misses (rev-vdW-DF2 was 26% off, mostly too low, and misses). The 14 free-energy barriers to a layer's decomposition on metals were 51% off, mostly too high, which misses, and is no better than guessing one value for all (rev-vdW-DF2 was 50% off, and misses). The worst was four times too high, in a perfect layer that left its fragments no free site, and 3 more layers gave no value. The 10 chances that a precursor reacts at a collision were 4.2 decades off, too high in 8, which misses, and is no better than guessing one value for all (rev-vdW-DF2 was 4.0 decades off, too high in 8, and misses). About half of those references are our estimates from the dose that saturates a face, whereas the calculation is for its best site. The 12 chances that H₂ or CH₄ reacts at a collision with a metal were 1.6 decades off, too high in 12, which passes (rev-vdW-DF2 was 1.0 decades off, too high in 10, and passes). The 43 full layers' densities were 27% off, which misses. On metals the outcome was right for 42 of 43 molecules that react on heating, and 18 of 27 that leave whole, which misses. Another 5 of its slowest cases hadn't ended. No rate was checked for a precursor of Mo, Ru or Hf, on a native oxide, or for any precursor on a layer. The SiO₂ slab isn't in its lowest form. The values here count from the slab as it was prepared, unless they say otherwise.", "definitions": "Energies are electronic ones, in eV, with no zero-point term. A binding energy, a top and a reaction energy count from the surface and the molecule apart, and are negative where they lie lower. A reaction's top is its highest saddle, or what stands in for one, and its products may lie higher still. Its barrier is that top above the whole molecule's bound state, as it's given. No barrier was searched between that state and the gas or a path's start, so the desorption barrier is taken as the binding's size. A reaction's values are those of the site where its path was followed, and its product may lie lower at another. A table of the fastest reaction's rates takes each method's own fastest at each temperature. But on a layer each reaction's way in from the gas was followed too, and gives the top where it's the harder step. A layer's loss counts from the intact layer, with any co-reactant apart. It's that of one of the better-held molecules, so a weaker one may go sooner, and the last ones later. A method that has no value for it is given r²SCAN+rVV10's in the fates. Those and the uptakes are a freshly dosed layer's, before any co-reactant. A star marks what is bound to the surface, and ·H a molecule or ligand that has taken up a hydrogen.", "rates": {"about": "Rates are by transition-state theory, from each named method's energies on r²SCAN+rVV10's structures, with a value for each temperature. The spread is the range of the methods' logarithms. rev-vdW-DF2 and optB88-vdW are close kin, so their agreement shows little. Gases are ideal, with their translation, rigid rotation, symmetry number and spin. Calculated vibrations are r²SCAN+rVV10's harmonic ones, of the whole molecule and of the surface's light atoms that it engages. A small imaginary one counts as real, and any under 50 cm⁻¹ is raised to that. Estimated vibrations come from a rule of ours, which turns a gas's rigid motions into soft vibrations and is fitted to calculated ones, so their prefactors are only typical ones. On 919 calculated states, most of them outside that fit, it misses the free energy's thermal part by 12% on average (about 13-fold in a rate at 280 °C), and by far more with bulky ligands, so it's shifted to match a like calculated state where there is one. For a bulky precursor that is bonded or reacting on an insulator's layer, that shift instead comes from fits of ours to how tightly its structure is held, made on about 4,000 calculated states. With each face left out in turn, they miss those states' thermal part by 5% on average (about threefold in a rate at 250 °C). They're less sure in the most crowded states, and at a top that is no saddle. Every site is taken to cover 0.2 nm², to match the calculated one, to ignore its neighbours and to trap each molecule that strikes it while it's empty. Desorption follows from that by detailed balance. “At once” marks a constant over kT/h, about 10¹³ s⁻¹, where this theory fails and no spread is given. A reaction's rate is how fast an unreacted site is converted for good, if that were its only reaction. A product can fall back until its by-product leaves, or until a further step uses it up, which is assumed to take a second. Only the time that a site spends unreacted is counted, so a rate can exceed that step's. A layer's group that leaves as a molecule counts as lost only once it's in the gas. An H atom that splits off an arriving molecule on a metal is assumed not to return. The rate includes the wait for a molecule, so it can't exceed the collisions, and methods that all reach that limit may still differ on the barrier. Tunnelling, other conformers and a weakly bound molecule's free gliding are left out, so the spread isn't the whole error. These are single steps on an ideal face, and not rates of growth.", "celsius": [150, 250, 350], "pressures_Pa": {"precursor": 10, "inhibitor": 100, "co-reactant": 100}}, "surfaces": {"Cu(111)": {"is": "bare Cu(111)", "work_function_eV": {"r²SCAN+rVV10": 4.93}}, "SiO₂": {"is": "amorphous SiO₂ with 4.1 OH per nm²", "note": "This is one patch of 1.5 nm² of one glass, whose sites differ from each other and from other patches'. It has strained small rings, and hollows about 5 Å deep.", "slab's_band_edges_from_the_vacuum_eV": {"r²SCAN+rVV10": {"highest_filled": -8.15, "lowest_empty": -1.93}, "HSE06-D3(BJ)": {"highest_filled": -9.09, "lowest_empty": -1.75}}}}, "precursor_on_the_clean_surfaces": {"Cu(111)": {"cell": "0.88 nm², 64 atoms before the gas, 4×4 k-points and 510 eV", "whole_molecule": {"held_by": "no bond or hydrogen bond, going by distances", "shortest_distances_Å": {"its H to the face's Cu": 1.99}, "bader_charge_of_the_bound_molecule_e": 0.03, "binding_energy_eV": {"r²SCAN+rVV10": -0.93, "rev-vdW-DF2": -0.69, "optB88-vdW": -0.87, "spread": "0.24 eV (26%)"}, "vibrations": "calculated", "desorption": {"log10_prefactor_per_second_at_250_C": 17.3, "log10_rate_constant_per_second": {"r²SCAN+rVV10": [7.1, 9.0, 10.4], "rev-vdW-DF2": [9.9, 11.3, 12.3], "optB88-vdW": [7.8, 9.7, 10.9], "spread": [2.8, 2.3, 1.9]}}}, "fastest_reaction_by_r²SCAN+rVV10_at_250_C": {"equation": "HfCp₂Me₂ → C₁₂H₁₅Hf* + H*, by C–H scission", "doubts": ["Some of these results are doubtful; see the notes after them."], "sort": "scission of one of its C–H bonds", "lengths_at_its_top_Å": {"C–H, parting": 1.7}, "bader_charge_of_the_gas's_atoms_at_its_end_e": -0.74, "reaction_energy_eV": {"r²SCAN+rVV10": -0.82, "rev-vdW-DF2": -0.26, "optB88-vdW": -0.34, "spread": "0.56 eV (68%)"}, "vibrations": "calculated", "log10_prefactor_per_second_at_250_C": 12.9, "notes_on_the_results": {"doubts": ["By r²SCAN+rVV10 at 250 °C its H could return within a second, so its rate holds only if that H is carried off.", "Its reaction energy is that of a lower form of the product, to which no way was calculated."]}}, "other_reactions": [{"equation": "HfCp₂Me₂ → HfC₁₁H₁₃* + CH₃*", "doubts": ["Some of these results are doubtful; see the notes after them."], "r²SCAN+rVV10": {"reaction_energy_eV": -0.92}, "notes_on_the_results": {"doubts": ["Its top is a constrained structure, and no saddle.", "At 250 °C its product mostly falls back.", "On its path the molecule comes near its periodic image, so the values include that contact."]}}, {"equation": "HfCp₂Me₂ → Hf(C₅H₅)₂Me* + Me*", "doubts": ["Its top is the highest structure on the lowest way through all that DFT's search calculated, and may be no true saddle.", "Some of these results are doubtful; see the notes after them."], "r²SCAN+rVV10": {"reaction_energy_eV": -0.95}, "notes_on_the_results": {"doubts": ["At 250 °C its product mostly falls back.", "Its top has no imaginary vibration among the atoms that were moved, so it's very flat, or needs more of the face to move."]}}, {"equation": "HfCp₂Me₂ → Hf(C₅H₅)Me₂* + C₅H₅*", "doubts": ["Some of these results are doubtful; see the notes after them."], "r²SCAN+rVV10": {"reaction_energy_eV": -0.96}, "notes_on_the_results": {"doubts": ["At 250 °C its product mostly falls back.", "On its path the molecule comes near its periodic image, so the values include that contact."]}}]}, "SiO₂": {"cell": "1.45 nm², 101 atoms before the gas, 1×1 k-points and 540 eV", "whole_molecule": {"held_by": "no bond or hydrogen bond, going by distances", "shortest_distances_Å": {"its C to the face's H": 2.1}, "bader_charge_of_the_bound_molecule_e": 0.06, "binding_energy_eV": {"r²SCAN+rVV10": -1.2, "rev-vdW-DF2": -1.09, "optB88-vdW": -1.44, "HSE06-D3(BJ)": -1.35, "ωB97M-V": -1.3, "spread": "0.35 eV (29%)"}, "vibrations": "calculated", "desorption": {"log10_prefactor_per_second_at_250_C": 18.1, "log10_rate_constant_per_second": {"r²SCAN+rVV10": [5.3, 7.8, 9.4], "rev-vdW-DF2": [6.6, 8.9, 10.3], "optB88-vdW": [2.4, 5.5, 7.5], "HSE06-D3(BJ)": [3.4, 6.3, 8.2], "ωB97M-V": [4.1, 6.8, 8.6], "spread": [4.2, 3.4, 2.8]}}}, "fastest_reaction_by_r²SCAN+rVV10_at_250_C": {"equation": "O–H* + HfCp₂Me₂ → O–Hf(C₅H₅)₂Me* + CH₄", "doubts": ["Some of these results are doubtful; see the notes after them."], "sort": "exchange of its Me with the face's O–H", "lengths_at_its_top_Å": {"O–H, parting": 1.31, "Hf–C, parting": 2.43, "H–C, forming": 1.32, "Hf–O, forming": 3.58}, "reaction_energy_with_the_by_product_in_the_gas_eV": {"r²SCAN+rVV10": -2.51, "rev-vdW-DF2": -2.42, "optB88-vdW": -2.74, "HSE06-D3(BJ)": -2.58, "ωB97M-V": -2.59, "spread": "0.32 eV (13%)"}, "desorption_barrier_of_the_by_product_eV": {"r²SCAN+rVV10": 0.16, "rev-vdW-DF2": 0.15, "optB88-vdW": 0.22, "HSE06-D3(BJ)": 0.18, "ωB97M-V": 0.18, "spread": "0.07 eV (44%)"}, "vibrations": "calculated", "log10_prefactor_per_second_at_250_C": 12.4, "notes_on_the_results": {"doubts": ["Another proposed path, which might be lower, came to nothing in DFT."]}}, "other_reactions": [{"equation": "O–H* + HfCp₂Me₂ → O–Hf(C₅H₅)Me₂* + CpH", "doubts": ["Some of these results are doubtful; see the notes after them."], "r²SCAN+rVV10": {"reaction_energy_with_the_by_product_in_the_gas_eV": -0.49}, "notes_on_the_results": {"doubts": ["Its saddle is very loose, or another motion's."]}}]}}, "inhibitor_on_the_clean_surfaces": {"Cu(111)": {"cell": "0.88 nm², 64 atoms before the gas, 4×4 k-points and 510 eV", "whole_molecule": {"held_by": "no bond or hydrogen bond, going by distances", "shortest_distances_Å": {"its N to the face's Cu": 2.36}, "its_most_stretched_bond": "Si–N, by 4%", "bader_charge_of_the_bound_molecule_e": 0.0, "binding_energy_eV": {"r²SCAN+rVV10": -0.93, "rev-vdW-DF2": -0.66, "optB88-vdW": -0.81, "spread": "0.27 eV (29%)"}, "vibrations": "calculated", "desorption": {"log10_prefactor_per_second_at_250_C": 18.0, "log10_rate_constant_per_second": {"r²SCAN+rVV10": [7.8, 9.7, 11.0], "rev-vdW-DF2": [11.0, 12.4, "at once"], "optB88-vdW": [9.2, 10.9, 12.0], "spread": [3.2, 2.7, null]}}}, "fastest_reaction_by_r²SCAN+rVV10_at_250_C": {"equation": "SiMe₃(NMe₂) → C₅H₁₄NSi* + H*, by C–H scission", "doubts": ["Some of these results are doubtful; see the notes after them."], "sort": "scission of one of its C–H bonds", "lengths_at_its_top_Å": {"C–H, parting": 2.1}, "bader_charge_of_the_gas's_atoms_at_its_end_e": -0.26, "reaction_energy_eV": {"r²SCAN+rVV10": -0.37, "rev-vdW-DF2": -0.09, "optB88-vdW": -0.17, "spread": "0.28 eV (76%)"}, "vibrations": "calculated", "log10_prefactor_per_second_at_250_C": 13.2, "notes_on_the_results": {"doubts": ["By r²SCAN+rVV10 at 250 °C its H could return within a second, so its rate holds only if that H is carried off."]}}, "other_reactions": [{"equation": "SiMe₃(NMe₂) → SiMe₃* + NMe₂*", "r²SCAN+rVV10": {"reaction_energy_eV": -0.45}}]}, "SiO₂": {"cell": "1.45 nm², 101 atoms before the gas, 1×1 k-points and 540 eV", "whole_molecule": {"held_by": "1 hydrogen bond between its N and the face's H", "shortest_distances_Å": {"its N to the face's H": 1.61}, "its_most_stretched_bond": "Si–N, by 3%", "bader_charge_of_the_bound_molecule_e": 0.12, "binding_energy_eV": {"r²SCAN+rVV10": -1.08, "rev-vdW-DF2": -1.06, "optB88-vdW": -1.3, "HSE06-D3(BJ)": -1.18, "ωB97M-V": -1.06, "spread": "0.24 eV (22%)"}, "vibrations": "calculated", "desorption": {"log10_prefactor_per_second_at_250_C": 18.4, "log10_rate_constant_per_second": {"r²SCAN+rVV10": [6.5, 8.8, 10.3], "rev-vdW-DF2": [6.8, 9.0, 10.5], "optB88-vdW": [4.0, 6.7, 8.6], "HSE06-D3(BJ)": [5.4, 7.9, 9.6], "ωB97M-V": [6.9, 9.1, 10.6], "spread": [2.9, 2.4, 2.0]}}}, "fastest_reaction_by_r²SCAN+rVV10_at_250_C": {"equation": "O–H* + SiMe₃(NMe₂) → O–SiMe₃* + HNMe₂", "doubts": ["Some of these results are doubtful; see the notes after them."], "sort": "exchange of its NMe₂ with the face's O–H", "lengths_at_its_top_Å": {"O–H, parting": 2.16, "H–N, forming": 1.02, "Si–O, forming": 1.93}, "reaction_energy_with_the_by_product_in_the_gas_eV": {"r²SCAN+rVV10": -0.99, "rev-vdW-DF2": -0.92, "optB88-vdW": -1.02, "HSE06-D3(BJ)": -1.01, "ωB97M-V": -1.0, "spread": "0.10 eV (10%)"}, "desorption_barrier_of_the_by_product_eV": {"r²SCAN+rVV10": 0.51, "rev-vdW-DF2": 0.47, "optB88-vdW": 0.66, "HSE06-D3(BJ)": 0.54, "ωB97M-V": 0.54, "spread": "0.19 eV (37%)"}, "vibrations": "calculated", "log10_prefactor_per_second_at_250_C": 12.1, "notes_on_the_results": {"doubts": ["An approximate top stands in for its transition state, so its rate is rough.", "Its top is a saddle that a separate search of ours found, and wasn't converged again here."]}}}}, "inhibitor_layers": {"Cu(111)": {"form": "a layer of SiC₅H₁₄N from SiMe₃(NMe₂), held by C–Cu bonds (SiMe₃(NMe₂) → SiC₅H₁₄N* + ½ H₂)", "height_Å": 6.2, "bonds_to_the_face": {"C–Cu": {"for_each_molecule": 1.5, "mean_Å": 2.17}, "N–Cu": {"for_each_molecule": 0.2, "mean_Å": 2.19}}, "share_of_the_face_hidden_from_above": 0.98, "widest_opening_from_above_Å": 0.5, "widest_opening_with_one_missing_Å": 5.2, "energy_of_adding_the_first_eV": {"r²SCAN+rVV10": -0.1, "rev-vdW-DF2": 0.21, "optB88-vdW": 0.15, "spread": "0.31 eV (310%)"}, "notes_on_the_results": {"doubts": ["By r²SCAN+rVV10 this form wouldn't be taken up in 100 s at 100 Pa and then stay for a second, between 100 and 300 °C, so the layer may not form.", "At 200 °C, with the inhibitor at 100 Pa and what it gives off at 0.1 Pa, this layer's free energy is about 2.2 eV a cell above that of the clean face, by r²SCAN+rVV10 and a lone molecule's thermal terms. So it would fill only with more of the inhibitor, or less of that gas."]}}, "SiO₂": {"form": "a layer of SiC₃H₉ from SiMe₃(NMe₂), held by Si–O bonds, in place of some of the face's H (SiMe₃(NMe₂) + H* → SiC₃H₉* + C₂H₇N)", "molecules_in_the_cell": 4, "molecules_per_nm2": 2.8, "height_Å": 3.1, "bonds_to_the_face": {"Si–O": {"for_each_molecule": 1.0, "mean_Å": 1.67}}, "share_of_the_face_hidden_from_above": 0.79, "widest_opening_from_above_Å": 3.2, "widest_opening_with_one_missing_Å": 5.1, "face's_protons_left_in_the_cell": {"O–H": 2}, "energy_of_adding_the_first_eV": {"r²SCAN+rVV10": -1.06, "rev-vdW-DF2": -0.97, "optB88-vdW": -1.11, "HSE06-D3(BJ)": -1.12, "ωB97M-V": -1.06, "spread": "0.15 eV (14%)"}, "loss_by_heat": {"equation": "C₃H₉OSi* + H* → C₃H₁₀OSi", "doubts": ["Some of these results are doubtful; see the notes after them."], "reaction_energy_with_the_by_product_in_the_gas_eV": {"r²SCAN+rVV10": 2.16, "rev-vdW-DF2": 1.95, "optB88-vdW": 2.21, "HSE06-D3(BJ)": 2.31, "ωB97M-V": 2.17, "spread": "0.36 eV (17%)"}, "vibrations": "calculated and estimated", "log10_rate_per_molecule_per_second": {"r²SCAN+rVV10": [-5.6, -1.4, 1.1], "rev-vdW-DF2": [-3.7, -0.4, 1.9], "optB88-vdW": [-6.0, -1.5, 1.2], "HSE06-D3(BJ)": [-7.2, -2.5, 0.2], "ωB97M-V": [-5.7, -1.7, 0.8], "spread": [3.5, 2.1, 1.7]}, "notes_on_the_results": {"doubts": ["Its top has no imaginary vibration among the atoms that were moved, so it's very flat, or needs more of the face to move.", "A path with a saddle 0.28 eV lower was passed over, for its poorer product or its other stages.", "The step C₃H₉OSi* + H* → C₃H₁₀OSi uses up a cell's 2 remaining acidic H, so by itself it can take at most 2 of its 4 molecules, and only thins the layer.", "The layer is crowded, in that its weakest molecule gains 0.4 eV less than a lone one in r²SCAN+rVV10. Any one molecule's loss can relieve that, so a fast loss may only thin the layer."]}}, "loss_by_H₂O": {"equation": "C₃H₉Si* + H₂O → C₃H₁₀OSi + H*", "doubts": ["Some of these results are doubtful; see the notes after them."], "reaction_energy_with_the_by_product_in_the_gas_eV": {"rev-vdW-DF2": 0.29, "optB88-vdW": 0.51, "HSE06-D3(BJ)": 0.46, "ωB97M-V": 0.45}, "vibrations": "calculated", "log10_rate_per_molecule_per_second": {"rev-vdW-DF2": [-12.5, -9.8], "HSE06-D3(BJ)": [-14.0, -11.0, -9.0], "ωB97M-V": [-13.4, -10.5, -8.6]}, "notes_on_the_results": {"doubts": ["The layer is crowded, in that its weakest molecule gains 0.4 eV less than a lone one in r²SCAN+rVV10. Any one molecule's loss can relieve that, so a fast loss may only thin the layer."]}}}}, "precursor_on_a_full_layer": {"Cu(111)": "It wasn't calculated, since this layer isn't shown to stay at any of these temperatures, by any of the methods.", "SiO₂": {"note": "These take the layer as given, though r²SCAN+rVV10 doesn't show it to stay at 350 °C.", "cell": "1.45 nm², with 149 atoms in the slab and its layer, 1×1 k-points and a cutoff of 540 eV", "not_searched": ["The clean face's reaction O–H* + HfCp₂Me₂ → O–Hf(C₅H₅)Me₂* + CpH wasn't searched here."], "whole_molecule": {"held_by": "no bond or hydrogen bond, going by distances", "shortest_distances_Å": {"its H to an inhibitor's H": 2.26}, "height_of_its_Hf_above_the_undisturbed_layer's_highest_heavy_atom_Å": 2.3, "bader_charge_of_the_bound_molecule_e": 0.01, "binding_energy_eV": {"r²SCAN+rVV10": -0.58, "rev-vdW-DF2": -0.5, "optB88-vdW": -0.8, "HSE06-D3(BJ)": -0.65, "ωB97M-V": -0.71, "spread": "0.30 eV (52%)"}, "vibrations": "estimated", "desorption": {"log10_rate_constant_per_second": {"r²SCAN+rVV10": [12.2, "at once", "at once"], "rev-vdW-DF2": ["at once", "at once", "at once"], "optB88-vdW": [9.6, 11.2, 12.3], "HSE06-D3(BJ)": [11.4, 12.7, "at once"], "ωB97M-V": [10.7, 12.1, 13.0]}}}}}, "precursor_on_a_layer_with_one_molecule_missing": {"Cu(111)": "It wasn't calculated, since this layer isn't shown to stay at any of these temperatures, by any of the methods.", "SiO₂": {"note": "These take the layer as given, though r²SCAN+rVV10 doesn't show it to stay at 350 °C.", "cell": "1.45 nm², with 137 atoms in the slab and its layer, 1×1 k-points and a cutoff of 540 eV", "not_searched": ["The clean face's reaction O–H* + HfCp₂Me₂ → O–Hf(C₅H₅)Me₂* + CpH wasn't searched here."], "whole_molecule": {"held_by": "no bond or hydrogen bond, going by distances", "shortest_distances_Å": {"its H to the face's O": 2.31}, "height_of_its_Hf_above_the_undisturbed_layer's_highest_heavy_atom_Å": 1.4, "bader_charge_of_the_bound_molecule_e": 0.01, "binding_energy_eV": {"r²SCAN+rVV10": -0.78, "rev-vdW-DF2": -0.7, "optB88-vdW": -1.03, "HSE06-D3(BJ)": -0.86, "ωB97M-V": -0.89, "spread": "0.33 eV (42%)"}, "vibrations": "estimated", "desorption": {"log10_prefactor_per_second_at_250_C": 17.8, "log10_rate_constant_per_second": {"r²SCAN+rVV10": [9.9, 11.4, 12.4], "rev-vdW-DF2": [10.7, 12.1, 13.0], "optB88-vdW": [6.8, 8.9, 10.3], "HSE06-D3(BJ)": [8.9, 10.6, 11.8], "ωB97M-V": [8.6, 10.3, 11.5], "spread": [3.9, 3.2, 2.7]}}}, "fastest_reaction_by_r²SCAN+rVV10_at_250_C": {"equation": "O–H* + HfCp₂Me₂ → O–Hf(C₅H₅)₂Me* + CH₄", "sort": "exchange of its Me with the face's O–H", "lengths_at_its_top_Å": {"O–H, parting": 1.19, "Hf–C, parting": 2.44, "H–C, forming": 1.4, "Hf–O, forming": 2.75}, "reaction_energy_with_the_by_product_in_the_gas_eV": {"r²SCAN+rVV10": -1.65, "rev-vdW-DF2": -1.47, "optB88-vdW": -1.82, "HSE06-D3(BJ)": -1.64, "ωB97M-V": -1.78, "spread": "0.35 eV (21%)"}, "vibrations": "calculated and estimated", "log10_prefactor_per_second_at_250_C": 11.6}, "other_reactions": [{"equation": "O–[C₃H₉Si]* + HfCp₂Me₂ → O–Hf(C₅H₅)₂Me* + [C₃H₉Si]Me, where the inhibitor's group is in square brackets", "doubts": ["Some of these results are doubtful; see the notes after them."], "r²SCAN+rVV10": {"reaction_energy_with_the_by_product_in_the_gas_eV": -0.74}, "notes_on_the_results": {"doubts": ["Its saddle wasn't followed down to the reactants and the products."]}}]}}, "comparison": {"about": "These are calculated steps on ideal slabs, and no forecast of whether or where a film grows, even where the methods agree. A rule that we built on such steps called 22 of 50 published cases of selective deposition rightly (44%), where always saying “no selectivity” gets 25. What follows comes from the same states as the rates above. The precursor's uptake is how often an empty site gains it for at least a second. Where the bound molecule stays that long, every collision is assumed to count, less any that a calculated saddle before that state turns back. Otherwise it's the collisions times the chance of its likeliest reaction that leaves its central atom there. It has a range where a product can fall back or carry that atom off, or where the whole molecule, if it ignored its neighbours, would fill most sites but leaves within a second, as the further step that uses that state up takes a second or no time. Where r²SCAN+rVV10 has a by-product leave within that second, its calculated exit is the further step, and gives no range. By our own criterion the inhibitor stays where a lone molecule takes the layer's form within 100 s at 100 Pa, and then can't return to the gas within a second. A form that loses an H to a metal, or an acidic one to a bare metallic nitride's N or a metal's adsorbed O (whose hop to the metal is assumed), stays instead unless it's over 0.2 eV uphill in free energy, with that H adsorbed or gone as H₂ at 0.1 Pa, and always where we lack the H's energy. The layer is then taken to be complete, unless heat removes one of its molecules, or takes one over the top of a scission on a metal (other than a β hydrogen's), within a second, which may only thin it, and the precursor then has no rate. Nor has it where a form that wouldn't last crosses such a top, or loses one of two fragments other than H, sooner than it returns to the gas. Otherwise, where no form stays the surface is taken to be clean, though a few molecules may still break there, and where only another form does, whose layer wasn't calculated, the precursor has no rate. A layer is full by our own cut-off on what a further molecule gains, and a missing molecule's site is as it was before the inhibitor came. Further bonds, cross-links and reactions of a molecule's leftover ligands are left out, and only a few sorts of loss were searched. A form that has given off a by-product is assumed not to return, though on a hydroxylated oxide it might, by taking a neighbouring OH's proton.", "the_inhibitor's_fate": {"Cu(111)": {"r²SCAN+rVV10": ["doesn't stay", "doesn't stay", "doesn't stay"], "rev-vdW-DF2": ["doesn't stay", "doesn't stay", "doesn't stay"], "optB88-vdW": ["doesn't stay", "doesn't stay", "doesn't stay"]}, "SiO₂": {"r²SCAN+rVV10": ["stays", "stays", "is thinned by heat"], "rev-vdW-DF2": ["stays", "stays", "is thinned by heat"], "optB88-vdW": ["stays", "stays", "is thinned by heat"], "HSE06-D3(BJ)": ["stays", "stays", "is thinned by heat"], "ωB97M-V": ["stays", "stays", "is thinned by heat"]}}, "log10_of_the_precursor's_uptake_on_Cu(111)_over_that_on_SiO₂": {"without the inhibitor": {"r²SCAN+rVV10": ["-6.3 to -2.3", "-5.9 to -3.0", "-5.4 to -3.1"], "rev-vdW-DF2": ["-10.5 to -6.8", "-9.3 to -6.6", "-8.2 to -6.1"], "optB88-vdW": ["-9.4 to -5.5", "-8.5 to -5.6", "-7.8 to -5.6"], "spread": [4.5, 3.6, 3.0]}}, "at_250_C": {"the inhibitor": "By r²SCAN+rVV10, on Cu(111) the inhibitor doesn't stay, and on SiO₂ it stays. On SiO₂ the inhibitor's own barrier is rough, as its top is no saddle. On SiO₂ heat removes a better-held molecule of the layer in very roughly 10^1 s (C₃H₉OSi* + H* → C₃H₁₀OSi, +2.2 eV), but that uses up the acidic H, and so only thins it. What that leaves can differ from the calculated gap. On SiO₂ one more molecule would still lower the free energy, by about 0.5 eV. On SiO₂ our full layer is denser than most measured trimethylsilyl layers on silica, so a real one may block far less.", "without the inhibitor": "By r²SCAN+rVV10, on Cu(111) the precursor is taken up by reacting (HfCp₂Me₂ → C₁₂H₁₅Hf* + H*, by C–H scission), at about 10^-2 s⁻¹, or at very roughly 10^1 s⁻¹ if the product of another path (HfCp₂Me₂ → Hf(C₅H₅)₂Me* + Me*), which can fall back, is used up at once. On Cu(111) that holds only if the H that it loses doesn't return, which is unlikely unless it reacts further, as the step is uphill in free energy even with that H gone as H₂. On SiO₂ the precursor is taken up by reacting (O–H* + HfCp₂Me₂ → O–Hf(C₅H₅)₂Me* + CH₄), at about 10^4 s⁻¹. Its calculated uptake is at least tenfold faster on SiO₂ by all 3 methods."}}, "run_times": {"about": "Measured hours of all the calculations that this pair draws on, most of which other records share. A card is a GPU.", "programs": ["dft", "dft", "PET-MAD-S 1.6.0", "dft-python", "simple-dftd3 1.7"], "r²SCAN+rVV10": {"core_hours": 1858.69, "card_hours": 0.28}, "rev-vdW-DF2": {"core_hours": 112.03}, "optB88-vdW": {"core_hours": 111.05}, "HSE06-D3(BJ)": {"core_hours": 3.28, "card_hours": 0.24}, "ωB97M-V": {"core_hours": 10.19, "card_hours": 0.48}, "searches, and other runs": {"core_hours": 537.73, "card_hours": 0.2}}}